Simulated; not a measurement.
{"formula": "La4FeGe", "space_group": "P-1", "property": "a calculation that gave no result", "of": {"calculation": "a calculation under pressure"}, "method": {"name": "a calculation under pressure, for the crystal as relaxed in r²SCAN", "program": "The DFT code for the ground state"}, "notes": ["The remaining notes are on the crystal's structure and ground state.", "r²SCAN puts the magnetic metals Cr, Fe and Co too low in energy beside many of their compounds, so one that has been made can seem unstable, most of all where that element is among its competing phases.", "r²SCAN can give a metal moments that are too large, or that the real one lacks, and can choose the wrong order."], "structure": {"cell": {"a": 6.429, "b": 7.929, "c": 8.301, "alpha": 113.19, "beta": 104.4, "gamma": 100.32}, "sites": [["La", "2i", 0.0503, 0.2573, 0.3526], ["La", "2i", 0.213, 0.3195, 0.8711], ["La", "2i", 0.3493, 0.9297, 0.1058], ["La", "2i", 0.376, 0.7097, 0.3994], ["Fe", "2i", 0.1763, 0.9938, 0.4976], ["Ge", "2i", 0.4171, 0.6277, 0.7474]], "relaxed_in": "r²SCAN", "starting_structure": "a calculated one from the Alexandria database"}, "ground_state": {"method": "r²SCAN", "program": "dft", "energy_above_hull_meV_per_atom": 118, "magnetic_order": "ferromagnetic"}, "notes_on_the_results": {"notes": ["A strained cell's calculation didn't finish.", "The remaining notes are on the crystal's structure and ground state.", "The crystal's relaxation began in space group C2/c with 12 atoms in the primitive cell, and didn't keep that symmetry."]}, "run_times": {"this_calculation": ["r²SCAN relaxation in a fixed cell (48 atoms, 70 k-points, spin-polarised, 4 steps): 2.5 h on 16 vCPUs (Intel Xeon).", "r²SCAN relaxation in a fixed cell, unfinished (48 atoms, 70 k-points, spin-polarised): 9.9 h on 16 vCPUs (Intel Xeon).", "Together these used 197 vCPU-hours."]}}